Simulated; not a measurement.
{"material": "amorphous SiO₂/largely crystalline HfO₂ with an oxide layer of Th, at 3.6×10¹⁴ cations/cm²", "family": "thinner and thicker dipole layers between amorphous silica and largely crystalline hafnia", "design": {"dopant": "Th", "codopant": null, "share": 50, "cations": 4}, "added_cations_1e14_per_cm2": {"Th": 3.63}, "method": "Learned potentials made this structure. NEP89 quenched the two films, and PET-MAD relaxed them, and then, with every mass set to 25 u, melted the middle of the stack at 5000 K, held it at 3200 K for 4.5 ps, cooled it to 1400 K in 9 ps and then to 100 K, and relaxed it. r²SCAN at 500 eV (PAW, Γ point, dipole correction) then relaxed it for up to 12 steps, towards 0.12 eV/Å. Atoms tagged 0 stayed where the potentials put them, and those tagged 2 moved as one body. The undoped stacks' and crystalline oxides' values were calculated beforehand in the DFT code, with the same PAW files. A threshold shift is the vacuum step of a blank, which is the same stack with a layer of HfO₂, less this stack's. The blank's layer has as many cations as this one. What HSE06 adds to the blank is taken from a blank with eight. No cell was tested for whether bonds still join the silica to the hafnia.", "check_against_measurements": "At this dose the method failed its check. With La, Al and Y, mean shifts from the blank were 0.165 V off, where predicting no shift gives 0.166, though the three came out in the measured order. From the stack with no layer, which wasn't the check's zero, they were 0.05 V off. The measured values were interpolated or scaled from other doses, and the other elements and quantities are unchecked at this one. No measured shift was compared for Th.", "limits": "There is no silicon channel, gate metal or fixed charge, and the layer was put at the interface by hand. The potentials have no explicit long-range electrostatics. PET-MAD's energies favour large dipoles more than r²SCAN's do, so it probably exaggerates differences between layers. The slab's free faces can set its gap. The melt's height is fixed by an assumed volume for each oxide, which the added thickness mostly repeats.", "note": "This is one small glass. Its step scatters from glass to glass by 0.6 to 1.2 V, depending on the layer, so only the mean of many is a prediction. A state's shares are as the DFT code divides it among the atoms, and another division would give other shares.", "zero_of_the_shifts": "The blank only adds HfO₂ to HfO₂, which should shift nothing, yet its vacuum step lies 0.21 ± 0.05 V from that of the stack with no layer, for an unknown cause. So the zero of these shifts is unsure by about that much, and those from the blank were mostly more negative than the measured ones.", "threshold_shift_of_all_cells_V": {"mean": -0.391, "standard_error": 0.071, "cells": 128, "mean_from_the_stack_with_no_layer": -0.178}, "r2SCAN": {"vacuum_step_hafnia_less_silica_eV": -0.259, "slab_gap_eV": 4.381, "highest_filled_state_shares": {"Si": 0.0, "O": 0.95, "Hf": 0.05, "Th": 0.0}, "lowest_empty_state_shares": {"Si": 0.13, "O": 0.6, "Hf": 0.06, "Th": 0.2}, "threshold_shift_V": -1.905, "largest_force_left_eV_per_angstrom": 0.072, "dopants": {"Th": {"effective_coordination_number": 5.08, "oxygen_bond_angstrom": 2.301, "share_of_its_oxygens_on_Si": 0.22, "share_of_its_oxygens_on_Hf": 0.72}}, "Si_O_Si_bridges": 46, "oxygens_on_one_Si": 4, "O_O_bonds": 0}, "structure_from_the_learned_potentials": {"cell_angstrom": [10.5, 10.5, 28.0], "elements": "Si Si O O Si O Si O O O O O Si O O O Si O O O O Si O O Si O O O O O Si O O O O O O Si O O Si O O O Si O O O O O O Si O Si O O O Si O Si Si O Si Si Si Si Si O Si O Si O O O O Hf O Hf O O Hf O O Hf Hf Hf O Hf Hf O Hf O O O O O O O O Hf Hf O O O Hf Hf O Hf O O O O O Hf O O Hf Hf O O O Hf O O O O O Hf O O O Hf Hf O O O O Hf Hf Hf O O O O Th O Th O O O Th O O O O Th", "tags": "111011001010100101001111001110011000111011100111001000000111101000000110222122221111121121111222212122212212221121122211112111211122212211212121111111111111", "positions_angstrom": [[0.081, 7.05, 11.46], [9.636, 4.332, 11.449], [9.722, 7.348, 10.095], [8.092, 8.083, 7.806], [0.177, 2.794, 9.134], [0.167, 8.499, 12.189], [3.524, 4.917, 7.832], [3.116, 3.634, 6.887], [1.993, 9.344, 10.435], [4.098, 6.416, 5.34], [4.121, 3.154, 11.456], [0.769, 2.7, 5.911], [1.41, 9.564, 11.978], [2.774, 8.664, 6.31], [2.64, 6.227, 7.473], [7.655, 1.408, 9.738], [5.498, 5.743, 5.972], [0.048, 4.141, 10.087], [1.29, 6.825, 5.384], [4.812, 10.078, 5.904], [4.634, 8.597, 10.309], [4.238, 4.647, 10.779], [9.83, 5.775, 12.211], [3.773, 0.548, 10.847], [6.309, 0.128, 6.098], [5.06, 5.32, 7.479], [3.666, 1.127, 14.266], [5.652, 8.185, 12.791], [3.322, 4.69, 9.433], [6.863, 2.955, 7.541], [2.055, 2.389, 6.867], [5.2, 2.063, 9.329], [2.609, 9.289, 12.986], [10.346, 6.828, 7.725], [1.585, 2.335, 8.425], [8.13, 5.674, 8.819], [0.795, 0.557, 12.274], [7.354, 0.613, 11.133], [6.058, 1.363, 11.784], [6.619, 6.899, 5.916], [10.082, 1.465, 11.737], [10.298, 1.584, 10.128], [6.865, 6.976, 10.811], [3.594, 10.123, 8.339], [2.75, 7.057, 6.079], [8.031, 4.461, 11.126], [5.731, 4.82, 10.17], [6.994, 9.562, 10.901], [6.418, 1.572, 5.339], [9.166, 7.465, 5.484], [8.667, 0.727, 12.054], [3.431, 10.082, 6.733], [10.021, 4.987, 5.974], [7.791, 7.989, 6.199], [2.642, 0.963, 6.369], [6.151, 4.342, 5.365], [6.517, 0.387, 7.683], [2.422, 5.869, 12.842], [1.598, 6.458, 11.527], [3.499, 9.728, 9.928], [4.772, 1.798, 10.876], [9.66, 3.036, 7.894], [7.186, 5.497, 10.177], [9.029, 7.041, 8.645], [10.364, 6.546, 6.114], [6.956, 3.012, 5.908], [6.589, 1.735, 8.569], [8.534, 3.008, 5.512], [9.867, 3.431, 6.319], [9.957, 2.995, 12.326], [5.987, 8.317, 11.212], [7.341, 9.453, 5.646], [6.027, 7.389, 22.655], [8.42, 9.138, 20.648], [3.22, 0.388, 22.602], [5.676, 3.943, 17.203], [5.698, 2.139, 20.844], [9.836, 0.385, 21.133], [6.027, 0.389, 22.655], [3.17, 9.139, 20.646], [8.103, 9.502, 15.346], [8.134, 7.688, 14.525], [2.144, 4.356, 13.379], [2.969, 2.1, 18.491], [2.958, 5.565, 18.515], [7.171, 9.138, 22.232], [1.788, 0.416, 18.543], [8.193, 2.18, 18.523], [4.585, 7.388, 21.128], [4.313, 2.215, 16.921], [2.874, 9.194, 18.378], [4.367, 3.816, 18.944], [6.95, 9.092, 17.053], [5.698, 5.638, 20.843], [3.169, 2.14, 20.646], [0.778, 0.385, 22.658], [3.169, 5.642, 20.646], [9.788, 5.547, 16.902], [8.468, 3.889, 22.607], [8.37, 5.72, 18.456], [1.923, 5.636, 22.233], [6.027, 3.89, 22.657], [0.448, 9.137, 20.845], [2.2, 6.81, 14.168], [7.172, 5.638, 22.234], [1.923, 2.136, 22.233], [9.562, 7.367, 19.054], [7.172, 2.137, 22.234], [0.777, 3.886, 22.661], [3.218, 3.888, 22.601], [7.05, 7.296, 18.782], [4.465, 5.678, 17.247], [8.419, 2.139, 20.649], [5.565, 7.42, 17.413], [4.264, 7.51, 18.998], [3.219, 7.389, 22.604], [9.835, 7.386, 21.134], [4.586, 3.889, 21.129], [7.106, 0.397, 18.754], [9.61, 3.956, 19.023], [7.146, 4.029, 18.625], [0.392, 3.834, 17.401], [0.447, 5.636, 20.846], [9.646, 2.223, 17.132], [1.647, 2.261, 16.646], [9.505, 8.908, 16.894], [0.447, 2.137, 20.848], [5.74, 0.458, 17.278], [1.804, 3.824, 18.843], [4.341, 0.44, 18.917], [0.779, 7.386, 22.658], [1.924, 9.135, 22.232], [9.835, 3.886, 21.134], [5.239, 7.472, 15.329], [8.468, 7.389, 22.608], [8.468, 0.387, 22.606], [1.639, 9.33, 16.531], [8.34, 9.02, 18.6], [4.587, 0.39, 21.13], [0.194, 0.342, 16.984], [5.698, 9.139, 20.842], [9.621, 0.269, 18.836], [8.419, 5.64, 20.648], [6.954, 5.783, 16.653], [0.861, 7.175, 16.11], [6.824, 2.178, 16.978], [4.287, 9.492, 14.34], [5.278, 4.219, 15.102], [3.922, 5.674, 12.025], [1.9, 7.314, 18.133], [3.19, 3.076, 14.874], [9.601, 0.262, 15.264], [6.257, 10.459, 15.156], [4.337, 9.266, 16.952], [1.884, 5.116, 16.623], [6.554, 6.178, 14.371]]}, "structure_after_r2SCAN": {"cell_angstrom": [10.5, 10.5, 28.0], "elements": "Si Si O O Si O Si O O O O O Si O O O Si O O O O Si O O Si O O O O O Si O O O O O O Si O O Si O O O Si O O O O O O Si O Si O O O Si O Si Si O Si Si Si Si Si O Si O Si O O O O Hf O Hf O O Hf O O Hf Hf Hf O Hf Hf O Hf O O O O O O O O Hf Hf O O O Hf Hf O Hf O O O O O Hf O O Hf Hf O O O Hf O O O O O Hf O O O Hf Hf O O O O Hf Hf Hf O O O O Th O Th O O O Th O O O O Th", "tags": "111011001010100101001111001110011000111011100111001000000111101000000110222122221111121121111222212122212212221121122211112111211122212211212121111111111111", "positions_angstrom": [[0.156, 7.056, 11.375], [9.716, 4.32, 11.458], [9.682, 7.368, 10.096], [8.092, 8.083, 7.806], [0.176, 2.777, 9.129], [0.26, 8.477, 12.15], [3.524, 4.917, 7.832], [3.116, 3.634, 6.887], [1.998, 9.303, 10.341], [4.098, 6.416, 5.34], [4.255, 3.107, 11.479], [0.769, 2.7, 5.911], [1.483, 9.557, 11.901], [2.774, 8.664, 6.31], [2.64, 6.227, 7.473], [7.718, 1.476, 9.692], [5.498, 5.743, 5.972], [0.074, 4.127, 10.076], [1.29, 6.825, 5.384], [4.812, 10.078, 5.904], [4.665, 8.529, 10.087], [4.344, 4.557, 10.687], [9.987, 5.767, 12.19], [3.82, 0.46, 10.835], [6.309, 0.128, 6.098], [5.06, 5.32, 7.479], [4.011, 1.267, 13.668], [5.764, 8.385, 12.501], [3.362, 4.587, 9.405], [6.863, 2.955, 7.541], [2.055, 2.389, 6.867], [5.207, 2.011, 9.348], [2.704, 9.322, 12.86], [10.346, 6.828, 7.725], [1.585, 2.335, 8.425], [8.13, 5.674, 8.819], [0.877, 0.55, 12.153], [7.44, 0.54, 10.996], [6.148, 1.212, 11.719], [6.619, 6.899, 5.916], [10.111, 1.422, 11.722], [10.284, 1.57, 10.107], [6.84, 6.919, 10.745], [3.594, 10.123, 8.339], [2.75, 7.057, 6.079], [8.1, 4.536, 11.185], [5.836, 4.668, 10.075], [7.091, 9.535, 10.526], [6.418, 1.572, 5.339], [9.166, 7.465, 5.484], [8.724, 0.573, 11.981], [3.431, 10.082, 6.733], [10.021, 4.987, 5.974], [7.791, 7.989, 6.199], [2.642, 0.963, 6.369], [6.151, 4.342, 5.365], [6.517, 0.387, 7.683], [2.518, 5.89, 12.52], [1.669, 6.487, 11.219], [3.507, 9.676, 9.882], [4.827, 1.694, 10.904], [9.66, 3.036, 7.894], [7.227, 5.446, 10.15], [9.029, 7.041, 8.645], [10.364, 6.546, 6.114], [6.956, 3.012, 5.908], [6.589, 1.735, 8.569], [8.534, 3.008, 5.512], [9.867, 3.431, 6.319], [9.92, 2.946, 12.308], [6.045, 8.352, 10.944], [7.341, 9.453, 5.646], [6.607, 7.591, 22.005], [8.999, 9.34, 19.998], [3.799, 0.59, 21.953], [6.214, 4.142, 16.6], [6.278, 2.341, 20.194], [10.416, 0.587, 20.484], [6.606, 0.591, 22.006], [3.749, 9.342, 19.996], [8.526, 9.766, 14.668], [8.454, 7.963, 13.877], [2.173, 4.382, 12.977], [3.523, 2.304, 17.873], [3.491, 5.775, 17.903], [7.75, 9.34, 21.583], [2.335, 0.641, 17.91], [8.758, 2.391, 17.884], [5.165, 7.591, 20.479], [4.864, 2.405, 16.277], [3.414, 9.418, 17.82], [4.923, 3.983, 18.308], [7.5, 9.294, 16.426], [6.278, 5.84, 20.193], [3.749, 2.342, 19.996], [1.357, 0.587, 22.009], [3.749, 5.844, 19.997], [10.267, 5.68, 16.261], [9.047, 4.091, 21.958], [8.895, 5.903, 17.823], [2.502, 5.838, 21.584], [6.606, 4.092, 22.007], [1.027, 9.339, 20.196], [2.408, 6.871, 13.779], [7.752, 5.84, 21.584], [2.502, 2.338, 21.584], [10.161, 7.561, 18.344], [7.751, 2.339, 21.584], [1.357, 4.088, 22.012], [3.797, 4.09, 21.952], [7.635, 7.506, 18.173], [5.034, 5.865, 16.703], [8.998, 2.342, 19.999], [6.118, 7.627, 16.838], [4.829, 7.72, 18.388], [3.798, 7.591, 21.955], [10.414, 7.588, 20.484], [5.166, 4.091, 20.48], [7.689, 0.602, 18.116], [10.163, 4.15, 18.383], [7.689, 4.224, 18.012], [0.949, 4.032, 16.784], [1.026, 5.838, 20.197], [10.216, 2.416, 16.505], [2.207, 2.481, 15.998], [10.047, 9.142, 16.198], [1.026, 2.339, 20.199], [6.301, 0.686, 16.676], [2.35, 3.996, 18.243], [4.904, 0.673, 18.309], [1.358, 7.588, 22.008], [2.503, 9.337, 21.583], [10.414, 4.088, 20.485], [5.609, 7.614, 14.847], [9.048, 7.591, 21.958], [9.048, 0.589, 21.956], [2.244, 9.559, 15.894], [8.914, 9.225, 17.943], [5.166, 0.592, 20.481], [0.727, 0.56, 16.316], [6.277, 9.341, 20.193], [10.2, 0.45, 18.172], [8.998, 5.842, 19.999], [7.48, 5.978, 16.042], [1.237, 7.418, 15.705], [7.39, 2.395, 16.35], [4.523, 9.647, 14.055], [5.751, 4.428, 14.496], [4.054, 5.697, 11.806], [2.45, 7.571, 17.624], [3.688, 3.233, 14.282], [10.056, 0.525, 14.629], [6.674, 10.68, 14.6], [4.9, 9.487, 16.432], [2.395, 5.39, 16.133], [6.932, 6.366, 13.796]]}, "run_times": ["melt and quench of 2 cells with the learned potential PET-MAD, 64 runs (156 atoms): 2,173 to 4,870 s each on 4 vCPUs (AMD EPYC, Intel Xeon).", "r²SCAN relaxation, 128 runs (156 atoms): 116 to 802 s each on 16 vCPUs (AMD EPYC, Intel Xeon).", "HSE06 single point, 4 runs (156 atoms): 356 to 681 s each on 16 vCPUs (AMD EPYC, Intel Xeon)."]}